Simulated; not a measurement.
{"formula": "CsTlHgCl6", "space_group": "P312", "property": "refractive index and optical absorption", "method": {"name": "r²SCAN+rVV10 by independent particles, moved to HSE06's gap, without excitons, local fields, phonons or spin–orbit coupling", "program": "dft", "known_error": "In our tests on 54 crystals with direct gaps over 1.2 eV, it missed the refractive index measured below the gap by 3% on average, while Abbe numbers were about a quarter too high, and absorption near the edge was often only half the measured."}, "notes": ["If p, d or f levels of Tl and Hg form a band edge, spin–orbit coupling mixes them, which can brighten a weak or forbidden transition, though not one that parity forbids, and can shrink the spread between polarisations.", "The onsets share the error of HSE06's gap. In our tests on 150 semiconductors to which it gave 1 to 4 eV, HSE06 missed the measured gap by 0.3 eV on average, and was up to about 1 eV too narrow in ionic ones.", "The remaining notes are on the crystal's structure and ground state.", "The gap of a halide in r²SCAN+rVV10 is typically 25 to 35% too narrow, by our tests."], "caution": "Some of these results are doubtful; see the notes after them.", "values": {"refractive_index_at_long_wavelengths": 1.78, "electronic_permittivity": 3.16, "refractive_index_at_589_nm": 1.82, "refractive_index_at_589_nm_by_polarisation": {"across c": 1.83, "along c": 1.82}, "birefringence_at_long_wavelengths": 0.008, "birefringence_at_589_nm": 0.012, "abbe_number": 22, "onset_of_direct_absorption_at_1_per_μm_eV": 3.65, "onset_above_band_gap_eV": 0.28, "onset_of_direct_absorption_at_10_per_μm_eV": 4.22, "direct_absorption_at_589_nm_per_μm": 0, "efficiency_of_an_ideal_solar_cell_0.5_μm_thick_by_direct_absorption_percent": 0.6}, "structure": {"cell": {"a": 6.805, "c": 7.693}, "sites": [["Cs", "1a", 0, 0, 0], ["Tl", "1d", "1/3", "2/3", 0.5], ["Hg", "1f", "2/3", "1/3", 0.5], ["Cl", "6l", 0.0076, 0.3736, 0.3021]], "relaxed_in": "r²SCAN+rVV10", "starting_structure": "a calculated one from the Alexandria database"}, "ground_state": {"method": "r²SCAN+rVV10", "program": "dft", "energy_above_hull_meV_per_atom": 48, "magnetic_order": "none"}, "notes_on_the_results": {"notes": ["Every transition is moved up by 0.82 eV, which makes the least direct gap 3.39 eV, as in HSE06. The band gap in HSE06 is 3.37 eV, and without phonons nothing is absorbed between the two.", "The transition across r²SCAN+rVV10's least direct gap, at Γ, is weak: its Kane energy 2|p|²/m is 0.02 eV, as a mean over polarisations (0.03 across c and 0.00 along c). That is summed over the 2 transitions within about 0.03 eV of the lowest. The first transition at that point whose mean Kane energy is 1 eV or more lies 0.72 eV higher.", "Some polarisation reaches 1 per μm at 3.64 eV, but from 3.82 to 4.01 eV none does, and only at 4.18 eV do they all. By axis, it is first reached at 3.64 eV across c and 4.18 eV along c. In between, the strongest absorption falls back to 0.14 per μm, at 3.91 eV.", "Up to 10 eV, the mean ε₂, smoothed by 0.1 eV, has 8 peaks, of which the lowest in energy and the most prominent are 1.5 at 4.4 eV, 2.7 at 5.4 eV, 5.0 at 6.0 eV and 3.8 at 9.0 eV.", "A weaker band lies below the main absorption, and the onset at 1 per μm may be either's."]}, "run_times": {"this_property": ["HSE06 single point with band energies (9 atoms, 48 k-points, bands at 5 k-points): 55 s on 16 vCPUs (Intel Xeon).", "r²SCAN+rVV10 single point with independent-particle optics (9 atoms, 4×4×4 k-mesh, 96 bands, k·p interpolation between the k-points): 37 s on 4 vCPUs (Intel Xeon).", "r²SCAN+rVV10 single point with independent-particle optics (9 atoms, 4×4×4 k-mesh, 1 k-point for the optics, 22 empty bands): 26 s on 4 vCPUs (Intel Xeon).", "Together these used 19 vCPU-minutes."]}}